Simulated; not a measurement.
{"formula": "Ca2Mg(BO3)2", "space_group": "R-3m", "property": "band gap under pressure", "method": {"name": "r²SCAN, from cells of slightly less and more volume with the shape and atoms relaxed, at 0 K", "program": "dft", "known_error": "In our tests of r²SCAN on nine mostly stiff crystals without moments, the gap's dE/d ln V was on average 1.0 eV from the measured one and its dE/dP 7 meV per GPa, though a soft crystal's error per GPa can be many times that."}, "notes": ["The remaining notes are on the crystal's structure and ground state.", "The gap in r²SCAN is typically 20 to 30% too narrow, by our tests."], "caution": "Some of these results are doubtful; see the notes after them.", "values": {"gap_slope_with_pressure_meV_per_GPa": 39.4, "gap_slope_with_log_volume_eV": -4.44, "least_direct_gap_slope_with_log_volume_eV": -4.44, "hydrostatic_bulk_modulus_GPa": 113}, "structure": {"cell": {"a": 5.052, "c": 15.736}, "sites": [["Ca", "6c", 0, 0, 0.2125], ["Mg", "3a", 0, 0, 0], ["B", "6c", 0, 0, 0.4172], ["O", "18h", 0.1567, 0.8433, 0.5819]], "relaxed_in": "r²SCAN", "starting_structure": "a calculated one from the Open Quantum Materials Database"}, "ground_state": {"method": "r²SCAN", "program": "dft", "energy_above_hull_meV_per_atom": 55, "band_gap_eV": 4.75, "magnetic_order": "none"}, "notes_on_the_results": {"notes": ["With 2% less and more volume (steps of 0.02 in ln V), and the shape and atoms relaxed, the pressure changes by +2.35 and −2.16 GPa, which is a bulk modulus of 113 GPa. Each 1% of volume changes a by 0.21% and c by 0.58%.", "The r²SCAN gap changes by +86 meV when squeezed and by −92 meV when stretched, so dE/d ln V is −4.44 eV and dE/dP is 39.4 meV per GPa.", "The gap stays direct, so the least direct gap has nearly the same slope.", "A small strain leads to a lower energy, so the structure may be unstable, and these results are for it with its symmetry kept.", "The remaining notes are on the crystal's structure and ground state.", "Another structure of this formula, one from OQMD in space group C2/m, lies 48 meV per atom below the crystal."]}, "run_times": {"this_property": ["r²SCAN relaxation in a fixed cell, 5 runs (11 atoms, 432 k-points): from 4 s (1 step) to 5 s (2 steps) on 16 vCPUs, summing to 21 s.", "r²SCAN single point with band energies, 3 runs (11 atoms, 108 k-points, bands at 39 k-points): 7 to 9 s each on 4 vCPUs (Intel Xeon), summing to 24 s.", "Together these used 7.2 vCPU-minutes."]}}